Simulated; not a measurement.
{"material": "P4/mmm TaRu(101) on Pm-3m RuAl(100)", "family": "joints between two conductors", "design": {"substrate": "RuAl", "film": "TaRu", "fit": 1}, "method": "One abrupt interface between two stoichiometric slabs in vacuum, at 0 K, with the film strained to the substrate. Indices are on the axes of each space group's standard setting. Each crystal was relaxed beforehand in r²SCAN+rVV10 in VASP. The learned potential PET-MAD ranked its faces and endings, and with D3 chose the arrangement, and but for magnetic metals and some other magnets set the film's thinning and inner displacements and each slab's far face, which DFT holds as they are. r²SCAN+rVV10 in our DFT code (PAW, 480 eV, dipole correction) relaxed up to 6 Å on each side of the interface, and the same atoms of each slab alone, for up to three pairs of endings. The values are those of the pair with the highest work of separation less the cost of its two cuts, which is the potential's less what the bare slabs gain in DFT.", "check_against_measurements": {"summary": "The works were compared with published values for 30 pairs. The 6 pairs of solid elements, whose values rest on estimated surface energies, were 0.27 J/m² off (root mean square), but the 24 of a metal on a carbide, nitride or boride, mostly measured as liquid drops and then raised by 28% (the median by which the solid metals' calculated surface energies exceed their liquids' measured surface tensions), were 1.3 J/m² too high on average, and their differences hardly beat predicting none (1.15 against 1.26 J/m²). The work functions of 41 faces, nearly all of elements, were 0.31 eV off, and 0.11 eV too low on average. Works between other compounds, and the distance, are unchecked. About a fifth of the library was added after this comparison: most of its magnets, ordered alloys and semimetals, every crystal of over 24 atoms, and those with Pr, Nd or a noble gas.", "properties": {"work of separation": {"bar": "missed, with an error in a change of 1.18 J/m², against a bar of 0.45 and 1.44 for predicting no change", "least_change_taken_as_resolved": "1.45 J/m²"}, "contact potential": {"bar": "missed, with an error in a change of 0.41 eV, against a bar of 0.30 and 0.82 for predicting no change", "least_change_taken_as_resolved": "0.45 eV"}}}, "warnings": ["Nothing tests how far the two crystals would react in time, or whether this interface could be grown. Other faces, endings or oxygen contents can give very different values."], "substrate": {"formula": "RuAl", "space_group": "Pm-3m", "lattice_lengths_A": [2.979, 2.979, 2.979], "face": "(100)", "cells_in_the_ending": 1, "outer_planes_before_relaxing": "Ru, Al at 1.5 Å, Ru at 3.0 Å", "on_the_relaxed_bare_face": "each element's outermost atom lies at a depth of 0.0 Å for Ru and 1.3 Å for Al", "bare_work_function_eV": 4.32}, "film": {"formula": "TaRu", "space_group": "P4/mmm", "lattice_lengths_A": [3.042, 3.042, 3.378], "face": "(101)", "cells_in_the_ending": 1, "outer_planes_before_relaxing": "TaRu, TaRu at 2.3 Å", "on_the_relaxed_bare_face": "each element's outermost atom lies at a depth of 0.0 Å for Ta and 0.3 Å for Ru", "note": "The lattice lengths are the unstrained crystal's, and the bare levels the strained film's.", "bare_work_function_eV": 4.66}, "fit": "2 cells of TaRu(101) on 3 of RuAl(100), with [010] along [010], in 26.6 Å² and 48 atoms; the film is strained by −1.7% and −2.1% in the plane and +2.2% along its normal", "values": {"work_of_separation_J_per_m2": 5.81, "shortest_distance_across_A": 2.44, "contact_potential_eV": 0.34}, "standard_errors": {}, "definitions": {"work_of_separation_J_per_m2": "The energy to part the interface into two relaxed slabs, with the film still strained.", "shortest_distance_across_A": "The shortest distance between an atom of the substrate and one of the film.", "contact_potential_eV": "The film's work function less the substrate's, on the bare faces that join."}, "search": ["the learned potential PET-MAD, with D3's dispersion, relaxed 32 placings of 2 pairs of endings, and has a work of separation of 6.26 J/m² for this one", "RuAl ends, before relaxing and in one cell of its face, in Ru, Al at 1.5 Å, Ru at 3.0 Å", "TaRu ends, before relaxing and in one cell of its face, in TaRu, TaRu at 2.3 Å"], "other_endings": [], "bonding": "shortest distance across 2.44 Å (Ru–Ru, the film's atom first); contacts within 1.17 times their covalent radii and 0.7 Å of both atoms' shortest: Ru–Ru 11.3 per nm² at 2.44–2.74 Å, Ta–Ru 15.0 per nm² at 2.57 Å", "structure": {"cell_A": [[2.979, 0.0, 0.0], [0.0, 8.936, 0.0], [0.0, 0.0, 38.4]], "symbols": "Al Ru Al Ru Al Ru Al Ru Al Ru Al Ru Al Ru Al Ru Al Ru Al Ru Al Ru Al Ru Ta Ru Ta Ru Ta Ru Ta Ru Ta Ru Ta Ru Ta Ru Ta Ru Ta Ru Ta Ru Ta Ru Ta Ru", "substrate_atoms": 24, "positions_from_the_learned_potential_A": [[1.49, 1.49, 7.27], [0.0, 8.93, 8.53], [1.49, 1.49, 10.09], [0.0, 8.94, 11.54], [1.49, 1.49, 13.02], [2.98, 8.91, 14.48], [1.49, 1.49, 15.86], [2.98, 0.07, 17.45], [1.49, 4.47, 7.27], [0.0, 2.98, 8.53], [1.49, 4.47, 10.09], [0.0, 2.98, 11.54], [1.49, 4.49, 13.02], [2.98, 3.0, 14.49], [1.49, 4.47, 16.02], [2.98, 2.89, 17.45], [1.49, 7.45, 7.27], [0.0, 5.96, 8.53], [1.49, 7.45, 10.09], [0.0, 5.96, 11.54], [1.49, 7.43, 13.02], [2.98, 5.96, 14.54], [1.49, 7.44, 16.02], [2.98, 5.96, 17.56], [1.49, 1.33, 31.13], [0.0, 3.56, 30.88], [1.49, 3.57, 28.8], [2.98, 1.33, 28.82], [1.49, 1.42, 26.5], [0.0, 3.66, 26.5], [1.49, 3.66, 24.2], [2.98, 1.46, 24.15], [1.49, 1.47, 21.76], [2.98, 3.68, 21.94], [1.49, 3.83, 19.27], [2.98, 1.47, 19.75], [1.49, 5.8, 31.13], [0.0, 8.03, 30.88], [1.49, 8.04, 28.8], [2.98, 5.8, 28.82], [1.49, 5.89, 26.5], [0.0, 8.13, 26.5], [1.49, 8.19, 24.21], [2.98, 5.92, 24.27], [1.49, 5.94, 22.05], [2.98, 8.2, 21.94], [1.49, 8.04, 19.26], [0.0, 5.93, 20.06]], "relaxed_positions_A": [[1.49, 1.49, 7.27], [0.0, 8.93, 8.53], [1.49, 1.49, 10.09], [0.0, 8.94, 11.54], [1.49, 1.49, 13.05], [2.98, 8.9, 14.53], [1.49, 1.49, 15.91], [2.98, 0.09, 17.52], [1.49, 4.47, 7.27], [0.0, 2.98, 8.53], [1.49, 4.47, 10.09], [0.0, 2.98, 11.54], [1.49, 4.47, 13.03], [2.98, 3.01, 14.53], [1.49, 4.48, 16.07], [2.98, 2.9, 17.51], [1.49, 7.45, 7.27], [0.0, 5.96, 8.53], [1.49, 7.45, 10.09], [0.0, 5.96, 11.54], [1.49, 7.44, 13.03], [2.98, 5.96, 14.55], [1.49, 7.43, 16.07], [2.98, 5.96, 17.58], [1.49, 0.88, 31.22], [-0.0, 3.11, 30.97], [1.49, 3.12, 28.89], [2.97, 0.88, 28.91], [1.49, 0.97, 26.58], [-0.0, 3.2, 26.58], [1.49, 3.63, 24.29], [2.98, 1.46, 24.14], [1.49, 1.48, 21.89], [2.98, 3.73, 21.98], [1.49, 3.77, 19.41], [2.98, 1.5, 19.87], [1.49, 5.35, 31.22], [-0.0, 7.58, 30.97], [1.49, 7.59, 28.89], [2.97, 5.34, 28.91], [1.49, 5.44, 26.58], [-0.0, 7.67, 26.58], [1.49, 8.16, 24.31], [2.98, 5.9, 24.23], [1.49, 5.96, 22.05], [2.98, 8.19, 21.99], [1.49, 8.15, 19.42], [-0.0, 5.96, 20.02]], "largest_force_eV_per_A": 0.052}, "run_times": ["structure search with the learned potential PET-MAD and D3 (48 atoms): 119 s on 16 vCPUs (AMD EPYC).", "r²SCAN+rVV10 relaxation of a slab in our DFT code, 3 runs (24 to 48 atoms): 75 to 275 s each on 16 vCPUs (Intel Xeon).", "r²SCAN+rVV10 single point of a slab in our DFT code, 3 runs (24 to 48 atoms): 34 to 94 s each on 16 vCPUs (Intel Xeon)."]}